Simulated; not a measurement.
{"formula": "Ag3Sb4F24", "space_group": "I-43d", "property": "Mössbauer parameters", "of": {"nucleus": "121Sb"}, "method": {"name": "r²SCAN", "program": "dft", "known_error": "In our tests its isomer shifts missed 16 measured ones by 0.5 mm/s on average, and its quadrupole couplings missed 83 measured ones of various elements, three of them Sb's, by 10% in the median."}, "notes": ["The parameters are for atoms at rest. Velocities are for the γ ray of 37.13 keV. The coupling is eQVzz, for the ground level's tabulated quadrupole moment Q of −543 mb (Stone, IAEA, INDC(NDS)-0833, 2021).", "The hyperfine field rests on the calculated magnetic order, leaves out its orbital and dipolar parts, and isn't given as a value. At Sb in Pd₂MnSb it was 15% too large (Phys. Rev. C 13, OSTI 7362589).", "The isomer shift is against InSb, from the density at the nucleus by a straight line that is fitted to the measured shifts of 16 sites. In our tests that line put InSb itself at +0.47 mm/s, and not at zero. How well it ranks similar crystals hasn't been tested.", "Spin–orbit coupling is left out, which can move the gradients at and beside Sb. In our tests it moved some heavy elements' by next to nothing, and Bi's in Bi₂Se₃ by over half.", "The gradients are those of the magnetic state, whose order, uneven filling of the orbitals or slight distortion can give a site a gradient or an asymmetry that the structure's symmetry forbids.", "The remaining notes are on the crystal's structure and ground state.", "Without a U, r²SCAN can turn an insulating oxide or halide with moments into a metal.", "r²SCAN can give a metal moments that are too large, or that the real one lacks, and can choose the wrong order."], "caution": "The crystal's structure or ground state is in some doubt; see the notes after the results.", "structure": {"cell": {"a": 12.349}, "sites": [["Ag", "12a", 0.375, 0, 0.25], ["Sb", "16c", 0.0621, 0.0621, 0.0621], ["F", "48e", 0.0144, 0.4341, 0.3965], ["F", "48e", 0.0125, 0.1348, 0.1865]], "relaxed_in": "r²SCAN", "starting_structure": "a calculated one from the Materials Project"}, "values": {"sites": {"Sb": {"isomer_shift_mm_per_s": 9.84, "quadrupole_coupling_mm_per_s": 0.28, "Vzz_1e21_V_per_m2": -0.63, "asymmetry": 0, "Vzz_axis": "along ⟨111⟩", "contact_hyperfine_field_T": null}}}, "ground_state": {"method": "r²SCAN", "program": "dft", "energy_above_hull_meV_per_atom": 0, "magnetic_order": "ferromagnetic"}, "notes_on_the_results": {"notes": ["At Sb the calculation gives a contact hyperfine field of −3.1 T, counted as positive along the crystal's net spin moment.", "By Löwdin's projections, Sb's valence shell holds 0.88 s and 1.44 p electrons, of which the p orbital along the axis of Vzz holds 0.48 electrons, and the two across it 0.48 each on average. These counts move charge from anions to cations, so they compare only between sites with like neighbours, and to about 0.03 electron. In our tests an imbalance of under 0.2 electron followed the gradient poorly. In a few test crystals an s electron was worth about −19 mm/s of shift, and a p electron +1.", "The remaining notes are on the crystal's structure and ground state.", "The Ag ions lie on a symmetry axis and, by a rough count from the net moment, may have their d level partly filled. Uniform strains that split it led to no clearly lower state, but no run started from a Jahn–Teller distortion that alternates from ion to ion. So r²SCAN could have missed a gap that needs such a distortion, or an order of the orbitals or charges.", "The ground state's Fermi level lies about 0.3 eV above a gap of about 0.4 eV, with 4 electrons between them for every 62 atoms, and less than 0.1 eV below a gap of about 2.7 eV, with 2 holes between them for every 62 atoms. A functional without exact exchange, or a high symmetry, can spread out a carrier that the real crystal traps."]}, "run_times": {"this_property": ["r²SCAN single point with electric field gradients, 2 runs (62 atoms, spin-polarised): 1.9 min (5×5×5 k-mesh) and 2.5 min (4×4×4 k-mesh) on 16 vCPUs.", "r²SCAN single point (62 atoms, 5×5×5 k-mesh, spin-polarised): 2.8 min on 16 vCPUs (AMD EPYC).", "Together these used 1.9 vCPU-hours."]}}